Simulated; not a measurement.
{"formula": "Sc2RuIn2", "space_group": "I4/mmm", "property": "optical response and colour of a metal", "method": {"name": "r²SCAN", "program": "dft", "known_error": "In our tests on 21 metals, its reflectance near 633 nm missed the measured one by 4 percentage points in the median, but by 19 to 28 in copper, TiN and AuAl₂, and in an earlier test by 38 in VN."}, "notes": ["The spectrum is that of independent particles, without local fields or spin–orbit coupling. The free electrons' damping isn't calculated, but taken as 0.1 eV. The transitions between bands are smeared by 0.1 eV, and their lifetimes, which would smooth peaks and dips, are left out.", "A reflectance is a flat surface's at normal incidence, and the colour is that of its mirror reflection in daylight. They and ε are means over polarisations. The film is free-standing and has that mean ε, and the sunlight is AM1.5G. The sphere is far smaller than the wavelength, and a value for a range is a mean over photon energy. The dip is the lowest clear local minimum from 390 to 750 nm, and its place is only rough.", "The lowest plasmon is taken as the first energy at which ε₁ rises through zero with an ε₂ under 2, or under 5 if that zero is sharp. The strongest peak of energy loss can lie far higher. Over 8 eV ε₁ often grazes zero, so the plasmon can be many eV wide, and another zero could have counted. Its energy hasn't been tested against measurement."], "values": {"unscreened_plasma_energy_of_free_electrons_eV": 4.14, "least_unscreened_plasma_energy_over_polarisations_eV": 3.96, "polarisation_of_plasmon_and_onset": "none, as they are those of the mean ε", "lowest_plasmon_eV": 12.17, "interband_onset_eV": null, "reflectance_percent": {"450 nm": 59, "550 nm": 65, "633 nm": 67, "650 nm": 67}, "permittivity_at_633_nm": {"ε1": -9.9, "ε2": 33}, "dip_in_reflectance": {"wavelength_nm": 430, "reflectance_percent": 57}, "interband_ε2": {"0.5 eV": 46, "0.75 eV": 43, "1 eV": 35, "1.25 eV": 40, "1.5 eV": 48, "2 eV": 31, "3 eV": 19, "5 eV": 7.5}, "plasmonic_quality_−ε1/ε2_at_633_nm": 0.3, "colour_CIELAB": {"L*": 85, "a*": -1, "b*": 4, "C*": 5}, "sunlight_absorbed_by_an_opaque_piece_percent": 36, "daylight_through_a_10_nm_film_percent": 15, "width_of_hyperbolic_range_eV": 0.0, "absorption_of_a_small_sphere_in_water_um2_per_um3": {"400 to 700 nm": 12, "700 to 1350 nm": 3.1}, "mean_interband_ε2_from_800_to_2500_nm": 41}, "structure": {"cell": {"a": 3.217, "c": 19.963}, "sites": [["Sc", "4e", 0, 0, 0.4226], ["Ru", "2a", 0, 0, 0], ["In", "4e", 0, 0, 0.1912]], "relaxed_in": "r²SCAN", "starting_structure": "a calculated one from the Alexandria database"}, "ground_state": {"method": "r²SCAN", "program": "dft", "energy_above_hull_meV_per_atom": 95, "magnetic_order": "none"}, "notes_on_the_results": {"notes": ["The free electrons' plasma energy is 4.14 eV (4.2 across c and 4.0 along c). The mean ε₁ first rises through zero at 0.83 eV, but with an ε₂ of 42 that is too damped to count as a plasmon. The lowest zero that is sharp, or has little loss, is the plasmon at 12.17 eV.", "Up to 8 eV, the mean ε₂ of the transitions between bands has a local peak of 48 at 1.5 eV. It is already over 1 at 0.3 eV, the lowest energy that is looked at, so no onset is given. A clear window, in which it stays under 1 just above the plasmon, is looked for only where the plasmon lies under 5 eV.", "At 633 nm, depending on the polarisation, it reflects 64% across c and 73% along c, a contrast of 8 points by the unrounded values.", "The absorption of a small sphere of it in water has no strong, clear peak between 0.5 and 5 eV, but rises to 59 μm² per μm³ by 5 eV. The sphere's plasmon needs ε₁ near −3.5 and a small ε₂.", "From 0.64 eV to 0.75 eV, ε₁ is negative for one polarisation and positive for another, and that is the widest of several such stretches. But to count as hyperbolic it has to be larger in size than ε₂ in both, and no such range is 0.05 eV wide. Within that stretch it comes nearest at 0.67 eV, where ε is −9.9 + 41i across c and 0.43 + 66i along c."]}, "run_times": {"this_property": ["r²SCAN single point with independent-particle optics (5 atoms, 675 k-points, 80 bands, k·p interpolation between the k-points): 80 s on 4 vCPUs (Intel Xeon)."]}}